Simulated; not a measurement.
{"formula": "Cu7Zn5", "space_group": "Cm", "property": "plasma frequency and Fermi velocity", "method": {"name": "r²SCAN", "program": "The DFT code and BoltzTraP2 26.3.1", "known_error": "In our tests on 28 metals, its plasma frequencies missed the measured ones by 13% in the median and were mostly too high, most of all in the magnets Fe and FeSn, at 1.7 and 2.6 times the measured."}, "caution": "Some of these results are doubtful; see the notes after them.", "structure": {"cell": {"a": 10.923, "b": 3.707, "c": 8.171, "beta": 116.66}, "sites": [["Cu", "2a", 0, 0, 0], ["Cu", "2a", 0.0832, 0, 0.7487], ["Cu", "2a", 0.1692, 0, 0.5003], ["Cu", "2a", 0.2523, 0, 0.2526], ["Cu", "2a", 0.4165, 0, 0.7472], ["Cu", "2a", 0.5003, 0, 0.5048], ["Cu", "2a", 0.8379, 0, 0.5041], ["Zn", "2a", 0.3354, 0, 0.9986], ["Zn", "2a", 0.5912, 0, 0.2597], ["Zn", "2a", 0.6605, 0, 0.9952], ["Zn", "2a", 0.7498, 0, 0.7396], ["Zn", "2a", 0.9195, 0, 0.2617]], "relaxed_in": "r²SCAN", "starting_structure": "a calculated one from the Alexandria database"}, "values": {"plasma_frequency_eV": null, "rms_fermi_velocity_1e5_m_per_s": null, "resistivity_times_mean_free_path_1e-16_ohm_m2": null}, "ground_state": {"method": "r²SCAN", "program": "dft", "energy_above_hull_meV_per_atom": 26, "magnetic_order": "none"}, "notes_on_the_results": {"notes": ["The sums over the Fermi surface are at 300 K, without spin–orbit coupling. The plasma frequency is Drude's, unscreened. All electrons are taken to have one mean free path λ, which isn't calculated. Correlations that make electrons heavier are left out. The figures below failed a check, so they are only a guide, and aren't given as values.", "The plasma frequency is 8.78 eV along b, 8.77 at 12° from a and 8.40 at 12° from the normal to the ab plane, with a root mean square of 8.65. The root-mean-square velocity is 11.5 × 10⁵ m/s. On their own k-mesh, these sums have 0.27 states per eV and atom at the Fermi level.", "The resistivity times λ is 7.54 × 10⁻¹⁶ Ω m² along b, 7.57 at 4° from a and 8.25 at 4° from the normal to the ab plane, with a harmonic mean of 7.77.", "These figures fail our check of the slopes at some points, where the interpolated ones are about 6% too shallow.", "The remaining notes are on the crystal's structure and ground state.", "Another structure of this formula, one from Alexandria in space group C2/m, lies 8 meV per atom below the crystal."]}, "run_times": {"this_property": ["r²SCAN single point with band energies, 21 runs (12 atoms, 288 k-points): from 23 s (bands at 144 k-points) to 2.5 min (bands at 927 k-points) on 16 vCPUs (Intel Xeon), summing to 30 min.", "BoltzTraP2, band interpolation and Boltzmann transport, 4 runs (12 atoms, 7 bands): from 12 s (396 irreducible k-points) to 65 s (2,886 irreducible k-points) on 4 vCPUs (AMD EPYC), summing to 1.8 min.", "BoltzTraP2, band interpolation and Boltzmann transport (12 atoms, 7 bands, 8,341 irreducible k-points): 3.2 min on 32 vCPUs (AMD EPYC).", "Together these used 9.8 vCPU-hours."]}}